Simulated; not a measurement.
{"material": "Hf0.5Zr0.5O2, as a (001) film at +3% biaxial strain", "wanted": "its permittivity, stiffness and piezoelectric constants", "series": ["Hf0.5Zr0.5O2, in a cell of 32 formula units, as a (001) film: the strain changes", "Fluorite oxides, in a cell of 32 formula units, as a (001) film at +3% strain: the host changes", "Hf0.5Zr0.5O2, in a cell of 32 formula units, as a film at +3% strain: the film's plane changes"], "method": "Plane-wave PAW DFT in our DFT code, at 0 K, in a neutral periodic cell of 32 formula units, Hf16Zr16O64, with a smooth cutoff centred at 570 eV (510 in HSE06). Structures were searched with the learned potential PET-MAD, and relaxed on the forces of r²SCAN+rVV10. The cations are in one fixed quasi-random arrangement. The film is a bulk cell with no surfaces, whose plane is held at this strain from the same composition's stress-free polar phase (positive is tensile). It can stretch and shear out of that plane. The other phases are clamped to that plane, each in the lowest of the orientations that fit it best. One that wasn't found may last in an orientation that fits less well. Values in r²SCAN, PBEsol and LDA are each relaxed again in that functional, on its own lattice. Gaps are between the last filled and the first empty level on four k-points that include Γ, after a search for lower electronic states, and HSE06's are on the r²SCAN+rVV10 structures. Optical permittivities and Born charges are by perturbation theory, on k-points that our DFT code refines. The ions' harmonic response, the stiffness and the Berry phases are by finite differences on the k-point (¼, ¼, ¼).", "definitions": "Permittivities are relative and at fixed strain, stiffnesses are at fixed field, and piezoelectric constants are the proper ones. All are those of one domain, with no part from moving walls, hopping defects or a change of phase. Axes 1, 2 and 3 are x, y and z, which lie along or near each cell's a, b and c. In the polar phase a is the long axis, and c points along the polarisation as counted from the fluorite structure. The tetragonal phase has a cell like the fluorite's, and its fourfold axis is that of its largest shift, which is usually a. d33f is along the normal of the film, with the plane across it clamped. A mean is a third of the trace. Stiffnesses are the slopes of the stress in the strained state, and C13 is that of σ3. The effective polar frequency is that at which one vibration with all the Born charges' strength would give the ions' part of the permittivity. The shifts are means along axis 3, for a field or a strain along it, and linearity is tested only there. Coordinations are Hoppe's effective ones.", "known_errors": ["Mean errors of r²SCAN+rVV10 against measurements at room temperature, with marks that were set beforehand: monoclinic and polar fluorites' static permittivity, 17% on 4 values (mark 25%); bulk yttria-stabilised zirconia's static permittivity, 21% on 4 values (mark 20%) and 44% on 1 change with doping, which misses; doped tetragonal and cubic films' static permittivity, 41% on 6 values (mark 25%), which misses; yttria-stabilised zirconia's optical permittivity, 9% on 1 value (mark 10%).", "For HfO2 and its alloys alone, the sizes were off by these amounts: static permittivity −31 to +145% (8 values).", "For ZrO2 and its alloys alone, the sizes were off by these amounts: static permittivity −11 to +27% (6 values); optical permittivity +9% (1 value).", "Laboratories differ by up to about half on these permittivities. Stiffnesses, piezoelectric constants, strained films and uncompensated vacancies weren't checked against measurements.", "Against denser k-meshes, in one or two doped cells, the semilocal permittivities, stiffnesses and e33 moved by 0.2% at most, and the shears' e by under 2%, but the one k-point splits tetragonal HfO2's two equal principal values by up to 6%.", "In 16 polar cells VASP, along our DFT code's patterns of shifts, differed on average by 2.9% in the ions' part of ε33, 3.7% in e33 and 0.6% in C33.", "In 3 doped hafnias, the standard deviation between two or three quasi-random arrangements was 0 to 2% in the monoclinic phase's mean static permittivity, 1 to 5% in the polar one's, 18 to 39% in the tetragonal one's and 7 to 43% in e33.", "In 5 doped zirconias, the standard deviation between two or three quasi-random arrangements was 0 to 1% in the monoclinic phase's mean static permittivity, 1 to 10% in the polar one's, 2 to 7% in the tetragonal one's and 3 to 32% in e33."], "doubts": ["Some of these results are doubtful; see the notes after them."], "phases": {"polar orthorhombic (Pca2₁)": {"mean_static_permittivity": {"r²SCAN+rVV10": 26.9, "r²SCAN": 28.5, "PBEsol": 28.7, "LDA": 26.3}, "static_permittivity_normal_to_the_film": {"r²SCAN+rVV10": 27.3, "r²SCAN": 29.2, "PBEsol": 28.4, "LDA": 25.8}, "static_permittivity_11_22_33": {"r²SCAN+rVV10": [21.4, 32.2, 27.3], "r²SCAN": [21.4, 34.9, 29.2], "PBEsol": [22.9, 34.7, 28.4], "LDA": [22.2, 31.0, 25.8]}, "mean_optical_permittivity": {"r²SCAN+rVV10": 4.88, "r²SCAN": 4.84, "PBEsol": 5.32, "LDA": 5.33}, "e33_C_per_m2": {"r²SCAN+rVV10": -2.53, "r²SCAN": -2.67, "PBEsol": -2.46, "LDA": -2.49}, "e31_C_per_m2": {"r²SCAN+rVV10": -3.94, "r²SCAN": -4.81, "PBEsol": -3.84, "LDA": -3.0}, "e32_C_per_m2": {"r²SCAN+rVV10": -2.31, "r²SCAN": -2.57, "PBEsol": -2.28, "LDA": -2.03}, "e15_C_per_m2": {"r²SCAN+rVV10": -0.77, "r²SCAN": -0.93, "PBEsol": -0.79, "LDA": -0.62}, "e24_C_per_m2": {"r²SCAN+rVV10": 0.35, "r²SCAN": 0.22, "PBEsol": 0.39, "LDA": 0.48}, "d33f_pm_per_V": {"r²SCAN+rVV10": -7.51, "r²SCAN": -8.03, "PBEsol": -7.59, "LDA": -7.46}, "C11_C22_C33_GPa": {"r²SCAN+rVV10": [166, 353, 338], "r²SCAN": [87, 341, 333], "PBEsol": [167, 338, 324], "LDA": [250, 364, 334]}, "C23_C13_C12_GPa": {"r²SCAN+rVV10": [99, 42, 30], "r²SCAN": [92, 14, 0], "PBEsol": [98, 47, 34], "LDA": [107, 74, 69]}, "C44_C55_C66_GPa": {"r²SCAN+rVV10": [84, 57, 93], "r²SCAN": [81, 36, 82], "PBEsol": [79, 53, 88], "LDA": [85, 73, 104]}, "gap_eV": {"r²SCAN+rVV10": 4.57, "r²SCAN": 4.63, "PBEsol": 4.04, "LDA": 4.02, "HSE06": 5.71}, "lattice_constants_A": {"r²SCAN+rVV10": [5.408, 5.191, 4.983], "r²SCAN": [5.425, 5.202, 5.004], "PBEsol": [5.4, 5.185, 4.972], "LDA": [5.354, 5.147, 4.92]}, "what_explains_them_in_r²SCAN+rVV10": {"volume_per_cation_site_A3": 34.97, "density_g_per_cm3": 7.923, "by_element": {"Hf": {"coordination": 6.5, "bond_A": 2.145, "bader_charge_e": 2.74, "mean_born_charge_e": 5.24, "shift_against_O_pm_per_MV_per_cm": 0.93, "shift_against_O_pm_per_percent_of_strain": -1.64}, "Zr": {"coordination": 6.5, "bond_A": 2.159, "bader_charge_e": 2.69, "mean_born_charge_e": 5.32, "shift_against_O_pm_per_MV_per_cm": 0.98, "shift_against_O_pm_per_percent_of_strain": -1.67}, "O": {"coordination": 3.3, "bond_A": 2.153, "bader_charge_e": -1.36, "mean_born_charge_e": -2.64}}, "mean_stress_in_the_plane_GPa": 11.6, "anions'_mean_polar_shift_A": 0.246, "effective_polar_frequency_per_cm": 274, "ions'_part_of_the_permittivity_33": {"linear": 22.5, "between fields of ±1 MV/cm": 22.5}, "with_the_ions_clamped": {"e33_C_per_m2": 0.57, "C33_GPa": 411}, "ions'_part_of_e33_C_per_m2": {"linear": -3.1, "between strains of ±0.5%": -3.11}}}, "tetragonal (P4₂/nmc)": {"not_found": "It relaxed to a structure nearer to the polar phase. It ended 0.06 Å rms from the pure polar phase, with 0 atoms over 0.7 Å from its sites, and 13% of the way to the Pbcn phase."}, "monoclinic (P2₁/c)": {"orientation": "It has its long axis (when stress-free) in the film's plane and its twofold axis in the film's plane.", "mean_static_permittivity": {"r²SCAN+rVV10": 18.8, "r²SCAN": 19.3, "PBEsol": 19.8, "LDA": 18.7}, "static_permittivity_normal_to_the_film": {"r²SCAN+rVV10": 20.9, "r²SCAN": 21.3, "PBEsol": 22.0, "LDA": 20.9}, "static_permittivity's_principal_values": {"r²SCAN+rVV10": [15.9, 19.6, 21.0], "r²SCAN": [16.4, 20.1, 21.4], "PBEsol": [16.7, 20.4, 22.1], "LDA": [15.9, 19.4, 21.0]}, "mean_optical_permittivity": {"r²SCAN+rVV10": 4.71, "r²SCAN": 4.69, "PBEsol": 5.11, "LDA": 5.12}, "gap_eV": {"r²SCAN+rVV10": 4.3, "r²SCAN": 4.33, "PBEsol": 3.74, "LDA": 3.71, "HSE06": 5.39}, "lattice_constants_A": {"r²SCAN+rVV10": [5.408, 5.191, 5.094], "r²SCAN": [5.425, 5.202, 5.108], "PBEsol": [5.4, 5.185, 5.09], "LDA": [5.354, 5.147, 5.049]}, "what_explains_them_in_r²SCAN+rVV10": {"angles_deg": [90.0, 99.6, 90.0], "volume_per_cation_site_A3": 35.25, "density_g_per_cm3": 7.86, "by_element": {"Hf": {"coordination": 6.7, "bond_A": 2.132, "bader_charge_e": 2.72, "mean_born_charge_e": 5.17, "shift_against_O_pm_per_MV_per_cm": 0.61}, "Zr": {"coordination": 6.6, "bond_A": 2.144, "bader_charge_e": 2.68, "mean_born_charge_e": 5.24, "shift_against_O_pm_per_MV_per_cm": 0.64}, "O": {"coordination": 3.4, "bond_A": 2.141, "bader_charge_e": -1.35, "mean_born_charge_e": -2.6}}, "mean_stress_in_the_plane_GPa": 4.0, "effective_polar_frequency_per_cm": 340, "ions'_part_of_the_permittivity_33": {"linear": 16.1, "between fields of ±1 MV/cm": 16.1}}}}, "changes": {"from": "Hf0.5Zr0.5O2, as a (001) film at 0% biaxial strain", "the polar phase's static permittivity normal to the film": {"r²SCAN+rVV10": 3.5, "r²SCAN": 4.6, "PBEsol": 3.8, "LDA": 2.8, "methods_agree_on_the_sign": "yes"}, "the polar phase's e33, in C/m²": {"r²SCAN+rVV10": -1.01, "r²SCAN": -1.29, "PBEsol": -1.02, "LDA": -0.88, "methods_agree_on_the_sign": "yes"}, "the polar phase's d33 with its plane clamped, in pm/V": {"r²SCAN+rVV10": -3.63, "r²SCAN": -4.54, "PBEsol": -3.76, "LDA": -3.3, "methods_agree_on_the_sign": "yes"}}, "r²SCAN+rVV10_structure_of_the_polar_phase": {"cell_A": [[10.816, 0.0, 0.0], [0.0, 10.382, 0.0], [-0.012, 0.015, 9.966]], "fractional_positions": {"Hf": "0.9842 0.9932 0.9999; 0.9846 0.9925 0.5003; 0.0163 0.7576 0.2506; 0.9843 0.4930 0.4993; 0.0155 0.2568 0.7493; 0.7342 0.7563 0.4998; 0.7343 0.2570 0.5002; 0.5161 0.7560 0.7495; 0.5155 0.7563 0.2493; 0.4839 0.4932 0.9997; 0.4840 0.4935 0.4998; 0.5159 0.2576 0.7500; 0.2659 0.9926 0.2498; 0.2346 0.7577 0.0007; 0.2347 0.7571 0.5000; 0.2341 0.2565 0.9994", "Zr": "0.0155 0.7566 0.7497; 0.9860 0.4932 0.0007; 0.0156 0.2556 0.2500; 0.7650 0.9942 0.7497; 0.7654 0.9927 0.2510; 0.7350 0.7566 0.0003; 0.7650 0.4932 0.7496; 0.7648 0.4938 0.2506; 0.7353 0.2574 0.0007; 0.4848 0.9933 0.0000; 0.4851 0.9922 0.5009; 0.5143 0.2571 0.2504; 0.2647 0.9933 0.7508; 0.2653 0.4937 0.7498; 0.2649 0.4943 0.2497; 0.2348 0.2559 0.5003", "O": "0.8587 0.8626 0.8770; 0.8915 0.8606 0.6258; 0.8590 0.8592 0.3771; 0.8932 0.8604 0.1269; 0.9323 0.5940 0.8244; 0.8197 0.5939 0.5727; 0.9335 0.5941 0.3240; 0.8185 0.5933 0.0738; 0.8589 0.3604 0.8753; 0.8921 0.3598 0.6256; 0.8578 0.3609 0.3773; 0.8914 0.3603 0.1262; 0.9324 0.0948 0.8249; 0.8188 0.0938 0.5728; 0.9330 0.0922 0.3250; 0.8193 0.0929 0.0742; 0.6074 0.8885 0.8758; 0.6417 0.8872 0.6264; 0.6083 0.8873 0.3767; 0.6411 0.8881 0.1269; 0.6821 0.6570 0.8234; 0.5697 0.6545 0.5748; 0.6821 0.6573 0.3244; 0.5680 0.6549 0.0753; 0.6074 0.3897 0.8768; 0.6416 0.3879 0.6266; 0.6081 0.3892 0.3778; 0.6407 0.3898 0.1264; 0.6812 0.1572 0.8238; 0.5689 0.1561 0.5750; 0.6827 0.1564 0.3255; 0.5690 0.1557 0.0750; 0.3581 0.8597 0.8766; 0.3916 0.8580 0.6263; 0.3578 0.8599 0.3761; 0.3908 0.8599 0.1269; 0.4332 0.5938 0.8241; 0.3193 0.5937 0.5727; 0.4332 0.5942 0.3246; 0.3190 0.5945 0.0730; 0.3585 0.3603 0.8764; 0.3929 0.3605 0.6263; 0.3586 0.3618 0.3764; 0.3914 0.3609 0.1253; 0.4321 0.0946 0.8236; 0.3184 0.0925 0.5738; 0.4317 0.0925 0.3236; 0.3177 0.0941 0.0746; 0.1084 0.8894 0.8778; 0.1416 0.8884 0.6261; 0.1085 0.8895 0.3773; 0.1420 0.8896 0.1273; 0.1827 0.6564 0.8261; 0.0702 0.6545 0.5739; 0.1825 0.6581 0.3241; 0.0694 0.6570 0.0756; 0.1083 0.3878 0.8762; 0.1407 0.3885 0.6261; 0.1077 0.3895 0.3763; 0.1423 0.3883 0.1257; 0.1821 0.1573 0.8238; 0.0680 0.1544 0.5754; 0.1825 0.1552 0.3239; 0.0689 0.1556 0.0729"}}, "notes_on_the_results": {"doubts": ["The polar phase's softest strain has a modulus of 52 GPa in r²SCAN+rVV10, 32 GPa in r²SCAN, 48 GPa in PBEsol and 66 GPa in LDA, so the constants d that involve it are uncertain."]}, "run_times": ["one phase's search with PET-MAD, and its r²SCAN+rVV10 relaxations in our DFT code, 3 runs (96 atoms): 60 to 85 s each on 4 vCPUs (AMD EPYC).", "one phase's r²SCAN+rVV10 relaxations in our DFT code as a clamped film, with starts and steps from PET-MAD, 3 runs (96 atoms): 64 to 224 s each on 4 vCPUs (AMD EPYC).", "r²SCAN+rVV10 relaxations and responses to fields and strains, for 2 phases, in our DFT code (96 atoms): 3,154 s on 8 vCPUs (AMD EPYC).", "the phases relaxed again in r²SCAN, in our DFT code, with steps from PET-MAD (96 atoms): 177 s on 4 vCPUs (AMD EPYC).", "r²SCAN relaxations and responses to fields and strains, for 2 phases, in our DFT code (96 atoms): 1,772 s on 8 vCPUs (AMD EPYC).", "the phases relaxed again in PBEsol, in our DFT code, with steps from PET-MAD (96 atoms): 147 s on 4 vCPUs (AMD EPYC).", "PBEsol relaxations and responses to fields and strains, for 2 phases, in our DFT code (96 atoms): 1,283 s on 8 vCPUs (AMD EPYC).", "the phases relaxed again in LDA, in our DFT code, with steps from PET-MAD (96 atoms): 229 s on 4 vCPUs (AMD EPYC).", "LDA relaxations and responses to fields and strains, for 2 phases, in our DFT code (96 atoms): 1,117 s on 8 vCPUs (AMD EPYC).", "HSE06 single points in our DFT code, with a search for lower electronic states (96 atoms): 26 s on one H200."]}